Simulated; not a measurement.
{"formula": "In3AsTe3", "space_group": "Cm", "property": "Raman spectrum", "method": {"name": "harmonic modes at Γ, from force constants by displacements in r²SCAN+rVV10, and Born charges and Raman tensors by perturbation theory in r²SCAN, with Placzek's formula for a powder's areas at 532 nm and 300 K, off resonance", "program": "The DFT code, with our own scripts for the modes, their symmetries and their areas", "known_error": "In our tests on 40 insulators, half of 110 measured Raman lines were met within 1.4%, and nine in ten within 7%."}, "notes": ["Strongest means of largest area. Widths aren't calculated, and a narrow line may stand taller.", "Only a few kinds of bond are examined in naming a mode's motion, so it may also stretch others.", "Stability away from Γ wasn't calculated.", "The values leave out spin–orbit coupling.", "The remaining notes are on the crystal's structure and ground state.", "The ground state's two gaps alone don't show whether spin–orbit coupling has inverted the bands."], "caution": "Some of these results are doubtful; see the notes after them.", "structure": {"cell": {"a": 14.467, "b": 4.343, "c": 7.574, "beta": 99.51}, "sites": [["In", "2a", 0, 0, 0], ["In", "2a", 0.2426, 0, 0.774], ["In", "2a", 0.4942, 0, 0.5207], ["As", "2a", 0.4293, 0, 0.8245], ["Te", "2a", 0.1902, 0, 0.1027], ["Te", "2a", 0.6894, 0, 0.5347], ["Te", "2a", 0.9116, 0, 0.3126]], "relaxed_in": "r²SCAN+rVV10", "starting_structure": "a calculated one, made by putting other elements into a structure from the Materials Project or the Crystallography Open Database and relaxing it with the learned potential PET-OMat"}, "values": {"lines_allowed_by_symmetry": 18, "strongest_line_cm-1": null, "strongest_line_percent_of_area": null, "strongest_line_efficiency_1e-9_per_cm_per_sr": null, "total_efficiency_1e-9_per_cm_per_sr": null, "lines": [{"frequency_cm-1": 23, "symmetry": "A″", "area_percent_of_strongest": null, "kinetic_energy_and_motion": "Te 74%, In 18%"}, {"frequency_cm-1": 35, "symmetry": "A′", "area_percent_of_strongest": null, "kinetic_energy_and_motion": "Te 51%, In 43%"}, {"frequency_cm-1": 41, "symmetry": "A″", "area_percent_of_strongest": null, "kinetic_energy_and_motion": "In 50%, Te 46%"}, {"frequency_cm-1": 47, "symmetry": "A″", "area_percent_of_strongest": null, "kinetic_energy_and_motion": "In 60%, Te 29%"}, {"frequency_cm-1": 59, "symmetry": "A′", "area_percent_of_strongest": null, "kinetic_energy_and_motion": "In 49%, Te 47%"}, {"frequency_cm-1": 71, "symmetry": "A′", "area_percent_of_strongest": null, "kinetic_energy_and_motion": "Te 47%, In 45%"}, {"frequency_cm-1": 102, "symmetry": "A′", "area_percent_of_strongest": null, "kinetic_energy_and_motion": "Te 71%, In 28%"}, {"frequency_cm-1": 134, "symmetry": "A′", "area_percent_of_strongest": null, "kinetic_energy_and_motion": "Te 66%, In 21%; stretches In–Te"}, {"frequency_cm-1": 135, "symmetry": "A′", "area_percent_of_strongest": null, "kinetic_energy_and_motion": "Te 77%, In 17%; stretches In–Te"}, {"frequency_cm-1": 137, "symmetry": "A″", "area_percent_of_strongest": null, "kinetic_energy_and_motion": "Te 52%, In 48%; stretches In–Te"}, {"frequency_cm-1": 145, "symmetry": "A′", "area_percent_of_strongest": null, "kinetic_energy_and_motion": "In 66%, Te 33%; stretches In–Te"}, {"frequency_cm-1": 150, "symmetry": "A″", "area_percent_of_strongest": null, "kinetic_energy_and_motion": "Te 51%, In 49%; stretches In–Te"}, {"frequency_cm-1": 169, "symmetry": "A′", "area_percent_of_strongest": null, "kinetic_energy_and_motion": "In 60%, Te 37%; stretches In–Te"}, {"frequency_cm-1": 183, "symmetry": "A′", "area_percent_of_strongest": null, "kinetic_energy_and_motion": "In 60%, Te 32%; stretches In–Te"}, {"frequency_cm-1": 191, "symmetry": "A′", "area_percent_of_strongest": null, "kinetic_energy_and_motion": "In 61%, Te 35%; stretches In–Te"}, {"frequency_cm-1": 201, "symmetry": "A″", "area_percent_of_strongest": null, "kinetic_energy_and_motion": "As 67%, In 33%; stretches In–As"}, {"frequency_cm-1": 209, "symmetry": "A′", "area_percent_of_strongest": null, "kinetic_energy_and_motion": "As 62%, In 34%; stretches In–As"}, {"frequency_cm-1": 214, "symmetry": "A′", "area_percent_of_strongest": null, "kinetic_energy_and_motion": "As 66%, In 31%; stretches In–As"}], "optical_modes_by_where_symmetry_allows_them": {"Raman and infrared": "12A′ + 6A″"}, "mean_electronic_permittivity": null}, "ground_state": {"method": "r²SCAN+rVV10", "program": "dft", "energy_above_hull_meV_per_atom": 9, "magnetic_order": "none"}, "notes_on_the_results": {"notes": ["In r²SCAN+rVV10 the crystal has almost no gap, so any laser would be in resonance.", "In r²SCAN+rVV10 the least direct gap is only 0.11 eV, under our limit of 0.3 eV, below which the response to a field may not be converged.", "In r²SCAN+rVV10 the least direct gap is only 0.11 eV, under our limit of 0.7 eV, below which a response of third order depends strongly on the gap, and may not be converged. So the lines' areas, the permittivity and any longitudinal frequency are unsettled, and nothing that rests on them counts as a value.", "Its lines under 50 cm⁻¹ aren't counted among the strongest, in the shares or in the efficiencies. They lie close to the laser's own line, and their areas go nearly as the inverse square of an unsure frequency. As calculated, and in percent of the strongest line above 50 cm⁻¹, those areas are 20 at 23, 10 at 35, 3 at 41 and 16 at 47 cm⁻¹.", "By the unsettled areas, the line of largest area above 50 cm⁻¹, at 183 cm⁻¹ and of symmetry A′, has an efficiency of 108209 × 10⁻⁹ per cm and steradian, and 30% of the area of all the transverse lines above 50 cm⁻¹. Together, they have 362235 × 10⁻⁹ per cm and steradian.", "In the vibration at 183 cm⁻¹, with the largest move of an atom taken as 0.1 Å, the first-order changes of length include +0.01 to +0.09 Å for In–As (2.63 to 2.66 Å long, and changing most at 2.66) and −0.18 to +0.05 Å for In–Te (2.72 to 2.87 Å long, and changing most at 2.73).", "With a least direct gap of only 0.11 eV in r²SCAN+rVV10, the Raman strengths are rough, and in our test a gap of 1.2 eV gave ZnO the wrong strongest line. They grow fast as a gap narrows, so any error in the gap shows in them, and a laser of 2.33 eV that is near the real gap, or above it, gives other strengths, by resonance.", "Polar modes are given at their transverse frequencies, with only the Raman area that is scattered within about 15 cm⁻¹ of those. Their longitudinal and oblique waves scatter at other frequencies, up to 224 cm⁻¹, and are left out of the lines, the total and the shares.", "The remaining notes are on the crystal's structure and ground state.", "In r²SCAN+rVV10, a gap as narrow as this crystal's is often half the real one, or less."]}, "run_times": {"this_property": ["r²SCAN+rVV10 finite-difference Γ-point phonons with their ground state, 2 runs (7 atoms): 2.4 min (160 k-points) and 10 min (640 k-points) on 16 vCPUs (AMD EPYC).", "r²SCAN DFPT permittivity and Born charges with their ground state (7 atoms, 160 k-points, 1,280-point k-mesh for the density and further k-points of its own for the field's response): 3.8 min on 16 vCPUs (AMD EPYC).", "r²SCAN DFPT Raman tensors and χ⁽²⁾ with their ground state (7 atoms, 108 k-points, 1,176-point k-mesh for the density and further k-points of its own for the field's response): 27 min on 16 vCPUs (AMD EPYC).", "Together these used 11 vCPU-hours."]}}